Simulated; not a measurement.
{"formula": "Ni6Zn5In", "space_group": "Immm", "property": "Bader charges", "method": {"name": "r²SCAN, with Bader's analysis of the density", "program": "our DFT code", "known_error": "In our tests on over 100 crystals, our DFT code's and VASP's mean charges of an element differed by 0.01 e in the median, and by about 0.3 e at most, in perchlorates, where our DFT code's match a calculation with all the electrons."}, "notes": ["A Bader charge is not an oxidation state: in a salt it's usually smaller, and in an alloy it also counts how the atoms share the space.", "Our own script averages the atoms' charges, and gives any maximum of the density on a bond between two like atoms of a non-metal or metalloid to those atoms.", "Electrons between the atoms, as in an electride, count as an atom's unless the density has a maximum there."], "values": {"mean_charges_e": {"Ni": -0.25, "Zn": 0.23, "In": 0.39}, "mean_basin_volumes_Å3": {"Ni": 12.4, "Zn": 11.4, "In": 14.9}}, "structure": {"cell": {"a": 3.835, "b": 6.6, "c": 11.55}, "sites": [["Ni", "4g", 0, 0.2334, 0], ["Ni", "8l", 0, 0.2572, 0.3303], ["Zn", "2b", 0, 0.5, 0.5], ["Zn", "4i", 0, 0, 0.1693], ["Zn", "4j", 0.5, 0, 0.3301], ["In", "2c", 0.5, 0.5, 0]], "relaxed_in": "r²SCAN", "starting_structure": "a calculated one from the Alexandria database"}, "ground_state": {"method": "r²SCAN", "program": "our DFT code", "energy_above_hull_meV_per_atom": 38, "magnetic_order": "none"}, "run_times": {"this_property": ["Our DFT code, r²SCAN single point with Bader charges (12 atoms, 648 k-points): 16 s on 16 vCPUs (AMD EPYC)."]}}